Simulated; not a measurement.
{"formula": "Ca2BN2H", "space_group": "Pnma", "property": "lattice thermal conductivity", "of": {"temperature_K": 300}, "method": {"name": "the phonons' Boltzmann equation with three-phonon, four-phonon and isotope scattering, and wave-like tunnelling between branches, on forces from r²SCAN", "program": "The DFT code, phono3py 4.13 and FourPhonon 1.3, with our own scripts for the force constants", "known_error": "In our test of r²SCAN near 300 K on 44 crystals that are bonded in three dimensions, it lay typically 13% above single crystals' measured values and 50% above polycrystals', and one in ten was off by a factor of 2. None of those was a metal or a magnet, or held hydrogen."}, "notes": ["The conductivity is a mean over directions, for the perfect lattice as it is at 0 K, whether or not that survives to this temperature.", "The force constants were fitted to the forces in 58 randomly displaced supercells, with Born charges found by perturbation theory with r²SCAN.", "The strongest bonds set the cubic forces' share, which says little of a loosely held atom.", "The carriers' medians are weighted by the heat that each mode carries, and that of the free path needn't be the product of the other two. These medians follow whichever modes still carry the heat, so more scattering can raise them.", "The carriers' speed along a direction is only its part that way, and the figures that name no direction are of the mean.", "Branches are counted from the lowest at each wavevector.", "The phonons' mesh has 275 wavevectors, and a listed mode's share of the heat is that of all its equivalent wavevectors together. The modes nearest Γ also stand for the longer waves that the mesh misses, so their shares, and those of the lowest frequencies, depend on the mesh. The four-phonon rates are sampled at random, so the lifetime and share of a mode that is scattered mostly that way can be far off.", "Tunnelling between branches is in the conductivity, and is left out of the shares of the heat and of the medians.", "Hydrogen's zero-point motion is large, and its effect on the force constants is left out. In our test, r²SCAN gave LiH 1.5 times its measured conductivity, and NaH 3 times a pressed pellet's.", "An element's sites are numbered in the order in which the structure lists them.", "Wavevectors q are in the reciprocal axes of the conventional cell.", "The remaining notes are on the crystal's structure and ground state.", "The gap in r²SCAN is typically 20 to 30% too narrow, by our tests."], "structure": {"cell": {"a": 9.158, "b": 3.654, "c": 9.953}, "sites": [["Ca", "4c", 0.0264, 0.25, 0.1557], ["Ca", "4c", 0.1768, 0.25, 0.5241], ["B", "4c", 0.2344, 0.25, 0.8236], ["N", "4c", 0.1525, 0.25, 0.9359], ["N", "4c", 0.321, 0.25, 0.7171], ["H", "4c", 0.4592, 0.25, 0.104]], "relaxed_in": "r²SCAN", "starting_structure": "a measured one from the Crystallography Open Database"}, "values": {"conductivity_W_per_m_K": 4.6, "conductivity_by_axis_W_per_m_K": {"a": 3.3, "b": 7.7, "c": 2.9}, "isotopically_pure_conductivity_W_per_m_K": 4.7, "conductivity_in_100_nm_grains_W_per_m_K": 3.7, "conductivity_by_axis_within_one_100_nm_grain_W_per_m_K": {"a": 2.4, "b": 6.4, "c": 2.2}, "frequency_below_which_heat_is_carried_in_100_nm_grains_cm-1": {"50%": 100, "90%": 215}, "percent_of_heat_by_the_lowest_three_branches_in_100_nm_grains": 43, "lattice_thermal_diffusivity_mm2_per_s": 2.3, "isochoric_heat_capacity_MJ_per_m3_K": 1.97, "heat_carriers": {"median_free_path_nm": 15, "median_speed_km_per_s": 3.1, "median_lifetime_ps": 4.2, "percent_of_heat_capacity_that_carries_half_the_heat": 2.0}, "heat_carriers_along_the_best_direction": {"median_speed_km_per_s": 2.6, "median_lifetime_ps": 3.6, "percent_of_heat_capacity_that_carries_half_the_heat": 2.2}, "heat_carriers_along_the_worst_direction": {"median_speed_km_per_s": 2.3, "median_lifetime_ps": 5.8, "percent_of_heat_capacity_that_carries_half_the_heat": 0.43}, "frequency_below_which_heat_is_carried_cm-1": {"50%": 79, "90%": 202}, "percent_of_heat_by_frequency_cm-1": {"0 to 50": 24, "50 to 75": 21, "75 to 100": 14, "100 to 125": 10, "125 to 150": 8, "150 to 175": 7, "175 to 200": 5, "200 to 225": 3, "225 to 250": 2, "over 250": 5}, "percent_of_heat_by_branch": {"1": 17, "2": 20, "3": 13, "4": 11, "5": 4, "6": 3, "7 to 72": 32}, "modes_that_carry_the_most_heat": [{"branch": 3, "at": "q = (1/5, 0, 0)", "equivalent_wavevectors": 2, "frequency_cm-1": 48, "speed_km_per_s": 6.1, "lifetime_ps": 22, "percent_of_heat": 3.1}, {"branch": 2, "at": "q = (1/5, 1/11, 0)", "equivalent_wavevectors": 4, "frequency_cm-1": 42, "speed_km_per_s": 3.5, "lifetime_ps": 34, "percent_of_heat": 3.1}, {"branch": 3, "at": "q = (0, 1/11, 0)", "equivalent_wavevectors": 2, "frequency_cm-1": 61, "speed_km_per_s": 7.2, "lifetime_ps": 9.6, "percent_of_heat": 2.3}, {"branch": 4, "at": "q = (0, 0, 1/5)", "equivalent_wavevectors": 2, "frequency_cm-1": 47, "speed_km_per_s": 6.7, "lifetime_ps": 15, "percent_of_heat": 2.3}, {"branch": 4, "at": "q = (1/5, 1/11, 0)", "equivalent_wavevectors": 4, "frequency_cm-1": 76, "speed_km_per_s": 6.4, "lifetime_ps": 7.7, "percent_of_heat": 2.2}, {"branch": 3, "at": "q = (0, 1/11, 1/5)", "equivalent_wavevectors": 4, "frequency_cm-1": 66, "speed_km_per_s": 6.4, "lifetime_ps": 7.2, "percent_of_heat": 2.1}, {"branch": 2, "at": "q = (0, 1/11, 1/5)", "equivalent_wavevectors": 4, "frequency_cm-1": 44, "speed_km_per_s": 4.5, "lifetime_ps": 14, "percent_of_heat": 2.0}, {"branch": 2, "at": "q = (1/5, 1/11, 1/5)", "equivalent_wavevectors": 8, "frequency_cm-1": 53, "speed_km_per_s": 3.7, "lifetime_ps": 11, "percent_of_heat": 1.9}], "heat_capacity_weighted_anharmonic_linewidth_percent_of_frequency": 1.9, "cubic_forces_at_classical_thermal_displacements_percent_of_harmonic": 17, "four_phonon_percent_of_heat_carrying_phonons_scattering": 15, "tunnelling_percent_of_conductivity": 6}, "ground_state": {"method": "r²SCAN", "program": "dft", "energy_above_hull_meV_per_atom": 0, "magnetic_order": "none"}, "notes_on_the_results": {"notes": ["The conductivity would be 21% higher without four-phonon scattering, and 3% lower in the relaxation-time approximation.", "Our own correction for the longest sound waves, which phono3py's mesh samples poorly, gives 12% of the conductivity.", "The grains' walls are taken to scatter every phonon. The conductivity in grains includes 0.30 W/(m K) of tunnelling, which was calculated again with the walls' scattering added to the modes' widths. The values by axis within one grain include tunnelling.", "Tunnelling isn't calculated again for the mean values without four-phonon scattering and with one isotope of each element, but is held at 0.29 W/(m K).", "By the fitted force constants, the lowest optical mode at Γ is 51 cm⁻¹, moving the atoms mostly along b, with 63% of its kinetic energy on Ca (34% on Ca1 and 29% on Ca2) and 36% on N (21% on N1 and 14% on N2); and the lowest mode of the waves that double the cell, at q = (0, 0, 1/2), is 30 cm⁻¹, moving the atoms mostly along b, with 66% of its kinetic energy on Ca (34% on Ca1 and 32% on Ca2) and 28% on N (15% on N1 and 13% on N2). Under 40 cm⁻¹ the fit can be off by tens of cm⁻¹, and can hide a weak instability. A mode can be low because its atoms are heavy, so these shares needn't show which atom is held most loosely.", "A separate calculation of its harmonic spectrum, by frozen waves, found no imaginary mode at its own wavevectors."]}, "run_times": {"this_property": ["Drawing of randomly displaced supercells: 3 s on 4 vCPUs (AMD EPYC).", "r²SCAN single point, 8 runs (120 atoms, 1 k-point): 17 to 23 s each on 4 vCPUs (AMD EPYC), summing to 2.9 min.", "r²SCAN single point, 54 runs: from 9 s (120 atoms, 2 k-points) to 24 s (120 atoms, 2×2×2 k-mesh) on 16 vCPUs (AMD EPYC), summing to 11 min.", "r²SCAN DFPT permittivity and Born charges with their ground state (24 atoms, 32 k-points, further k-points of its own for the field's response): 15 s on 16 vCPUs (AMD EPYC).", "phono3py and FourPhonon, phonon Boltzmann transport with three-phonon scattering and randomly sampled four-phonon processes, after a fit of force constants to given forces (24 atoms, 275 three-phonon q-points): 4.4 min on 16 vCPUs (AMD EPYC).", "Together these used 4.5 vCPU-hours."]}}